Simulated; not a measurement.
{"formula": "MgZnTe2", "space_group": "P3m1", "property": "piezoelectric response", "method": {"name": "r²SCAN+rVV10, from the Berry phases and stresses of strained cells, the Born charges and the vibrations at Γ, at 0 K, with the response to a field in r²SCAN", "program": "dft", "known_error": "In our tests of r²SCAN on three crystals like wurtzite, d₃₃ was 2 to 20% from the measured one, and a soft crystal's coefficients, or those whose electrons' and atoms' parts largely cancel, can be much further off."}, "notes": ["The coefficients are the independent ones of one domain, in Voigt's notation, with x along a and y in the plane of a and b. e is for a held strain, and d for a free crystal. Both change sign in the inverted crystal.", "The values leave out spin–orbit coupling.", "The remaining notes are on the crystal's structure and ground state.", "The gap in r²SCAN+rVV10 is typically 20 to 30% too narrow, by our tests.", "With spin–orbit coupling a gap in r²SCAN+rVV10 is usually too narrow, so it needn't be nearer the real one than the gap without."], "caution": "The crystal's structure or ground state is in some doubt; see the notes after the results.", "structure": {"cell": {"a": 4.411, "c": 7.3}, "sites": [["Mg", "1a", 0, 0, 0], ["Zn", "1b", "1/3", "2/3", 0.4986], ["Te", "1a", 0, 0, 0.3829], ["Te", "1b", "1/3", "2/3", 0.8605]], "relaxed_in": "r²SCAN+rVV10", "starting_structure": "a calculated one from the Alexandria database"}, "values": {"largest_longitudinal_e_C_per_m2": 0.19, "largest_longitudinal_d_pC_per_N": 5.5, "largest_shear_d_pC_per_N": 10.3, "size_of_hydrostatic_d_pC_per_N": 0.7, "largest_longitudinal_g_mV_m_per_N": 69.2, "largest_thickness_coupling_k2_percent": 0.7, "largest_shear_thickness_coupling_k2_percent": 1.9, "largest_clamped_film_e31f_C_per_m2": 0.22, "largest_harvesting_figure_GPa": 0.63, "e_C_per_m2": {"e15": -0.08, "e22": 0.15, "e31": -0.07, "e33": 0.06}, "d_pC_per_N": {"d15": -5.6, "d22": 4.3, "d31": -1.1, "d33": 1.4}, "elastic_constants_GPa": {"C11": 67.5, "C12": 33.6, "C13": 27.7, "C33": 83.4, "C44": 13.3, "C14": 0.5}}, "ground_state": {"method": "r²SCAN+rVV10", "program": "dft", "energy_above_hull_meV_per_atom": 27, "magnetic_order": "none"}, "notes_on_the_results": {"notes": ["The longitudinal e is largest in size along (x, y, z) = (0.00, −0.95, 0.32), at −0.19 C/m². Of that, +0.14 comes from the electrons with the atoms held, and −0.33 from the atoms' shifts, which follow the vibration at 259 cm⁻¹ (84% Mg and 16% Te, by kinetic energy).", "A plate's most nearly longitudinal thickness vibration has a coupling k² of up to 0.7%, with the plate's normal along (x, y, z) = (0.00, −0.94, 0.35). Along it, the static permittivity with the cell held is 8.9, and the stiffness against stretching is 65 GPa. A shear thickness vibration's k² is up to 1.9%, with the normal along a. Its motion is along (x, y, z) = (0.00, 0.99, 0.16), with an e of 0.16 C/m² in size and a stiffness at zero field of 17.0 GPa. The static permittivity along that normal is 8.9.", "In a film that its substrate holds in the plane, the transverse coefficient e₃₁,f, which is the charge on its faces for a stretch in the plane, is up to 0.22 C/m² in size, with the film's normal along (x, y, z) = (0.00, −0.99, 0.13). With that normal, e₃₁,f is +0.22 C/m² for a stretch along (x, y, z) = (1.00, 0.00, 0.00), against +0.12 for one across that. Of the +0.22, +0.15 comes from the electrons with the atoms held, and +0.07 from the atoms' shifts, to which the vibration at 259 cm⁻¹ (84% Mg and 16% Te, by kinetic energy) gives +0.40. The harvesting figure e₃₁,f²/ε is up to 0.63 GPa, with the normal along (x, y, z) = (0.00, −0.99, 0.13), where the film's relative permittivity is 9.0.", "In size, the largest longitudinal d is 5.5 pC/N, along (x, y, z) = (0.00, −0.94, 0.33). The largest voltage coefficient g of a plate with electrodes on its faces, which is d over the free crystal's permittivity, both along its normal, is 69.2 mV m/N, along (x, y, z) = (0.00, −0.94, 0.33). The largest shear coefficient of any cut is 10.3 pC/N in size, with the field along a, and the shear in a plane that contains the field. The hydrostatic coefficient, which is the polarisation that an equal pressure on all sides gives, is 0.7 pC/N in size. For a field along the polar axis, in whichever sense gives the larger result, the least of the three principal strain coefficients is −1.1 pC/N.", "The remaining notes are on the crystal's structure and ground state.", "Another structure of this formula, one from Alexandria in space group I-42d, lies 11 meV per atom below the crystal."]}, "run_times": {"this_property": ["r²SCAN+rVV10 finite-difference Γ-point phonons with their ground state (4 atoms, 144 k-points): 16 s on 16 vCPUs (AMD EPYC).", "r²SCAN DFPT permittivity and Born charges with their ground state (4 atoms, 144 k-points, 405-point k-mesh for the density and further k-points of its own for the field's response): 51 s on 4 vCPUs (AMD EPYC).", "r²SCAN+rVV10 single point with Berry-phase polarisation, 5 runs (4 atoms, 320 k-points): 10 to 18 s each on 4 vCPUs (AMD EPYC), summing to 76 s.", "Together these used 13 vCPU-minutes."]}}